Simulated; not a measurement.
{"formula": "ScPd2AgAl2", "space_group": "P-3m1", "property": "Bader charges", "method": {"name": "r²SCAN, with Bader's analysis of the density", "program": "our DFT code", "known_error": "In our tests on over 100 crystals, our DFT code's and VASP's mean charges of an element differed by 0.01 e in the median, and by about 0.3 e at most, in perchlorates, where our DFT code's match a calculation with all the electrons."}, "notes": ["A Bader charge is not an oxidation state: in a salt it's usually smaller, and in an alloy it also counts how the atoms share the space.", "Our own script averages the atoms' charges, and gives any maximum of the density on a bond between two like atoms of a non-metal or metalloid to those atoms.", "Electrons between the atoms, as in an electride, count as an atom's unless the density has a maximum there."], "values": {"mean_charges_e": {"Sc": 1.63, "Pd": -1.95, "Ag": -0.61, "Al": 1.44}, "mean_basin_volumes_Å3": {"Sc": 11.0, "Pd": 25.1, "Ag": 18.5, "Al": 9.2}}, "structure": {"cell": {"a": 4.397, "c": 5.864}, "sites": [["Sc", "1a", 0, 0, 0], ["Pd", "2d", "1/3", "2/3", 0.2525], ["Ag", "1b", 0, 0, 0.5], ["Al", "2d", "1/3", "2/3", 0.7052]], "relaxed_in": "r²SCAN", "starting_structure": "a calculated one from the Alexandria database"}, "ground_state": {"method": "r²SCAN", "program": "our DFT code", "energy_above_hull_meV_per_atom": 83, "magnetic_order": "none"}, "run_times": {"this_property": ["Our DFT code, r²SCAN single point with Bader charges (6 atoms, 972 k-points): 16 s on 4 vCPUs (AMD EPYC)."]}}